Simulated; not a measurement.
{"formula": "C18H32MnN2O8P2", "space_group": "P-1", "property": "magnetic ordering temperature, exchange couplings and magnons", "method": {"name": "r²SCAN+rVV10 fit to collinear orders' energies, with a classical Monte Carlo", "program": "The DFT code and UppASD 6.0.2", "known_error": "On insulators in our tests, it came within a quarter of the measured ordering temperature for 8 of 17, and was mostly too high."}, "notes": ["These values belong to the calculated collinear order, which may well not be the real one, and another order would have others.", "The couplings are from the energies of collinear orders, with the relaxed crystal held. 12 runs were made, in cells of up to 126 atoms. The k-meshes have 18 to 27 points.", "The Curie–Weiss temperature is much rougher than an ordering temperature, and can have the wrong sign where couplings compete.", "With the same couplings, quantum spins S would have mean-field and Curie–Weiss temperatures (S + 1)/S times as large as these classical ones.", "For Cr, Mn, Fe and Ni, r²SCAN's couplings are about 1.2 to 2.2 times too strong (judging by Alaei et al., arXiv:2504.15764). Classical spins order too low, which partly hides that in the temperature.", "The remaining notes are on the crystal's structure and ground state.", "Without a U, the gap in r²SCAN+rVV10 of a compound with moments on an open d shell can be several times too narrow.", "r²SCAN+rVV10 can choose the wrong magnetic order, or give one to a crystal that really has none."], "caution": "Some of these results are doubtful; see the notes after them.", "structure": {"cell": {"a": 6.561, "b": 8.665, "c": 10.166, "alpha": 78.41, "beta": 84.64, "gamma": 80.74}, "sites": [["N", "2i", 0.1971, 0.9823, 0.8096], ["H", "2i", 0.0271, 0.0884, 0.2838], ["H", "2i", 0.0227, 0.5227, 0.8123], ["H", "2i", 0.032, 0.5389, 0.636], ["H", "2i", 0.0251, 0.2871, 0.0374], ["H", "2i", 0.0766, 0.349, 0.7416], ["H", "2i", 0.1712, 0.9213, 0.4972], ["H", "2i", 0.1885, 0.7221, 0.3866], ["H", "2i", 0.2587, 0.2479, -0.0084], ["H", "2i", 0.2699, 0.5279, 0.4763], ["H", "2i", 0.3184, 0.5113, 0.9571], ["H", "2i", 0.3126, 0.2975, 0.3676], ["H", "2i", 0.3453, 0.3167, 0.191], ["H", "2i", 0.3373, 0.9379, 0.32], ["H", "2i", 0.4465, 0.0466, 0.8857], ["H", "2i", 0.4527, 0.6357, 0.3747], ["H", "2i", 0.5337, 0.3715, 0.2802], ["Mn", "1a", 0, 0, 0], ["C", "2i", 0.0152, 0.5327, 0.2679], ["C", "2i", 0.1256, 0.9476, 0.7015], ["C", "2i", 0.2385, 0.9533, 0.5792], ["C", "2i", 0.2475, 0.5397, 0.2642], ["C", "2i", 0.2932, 0.6115, 0.3821], ["C", "2i", 0.3681, 0.3718, 0.2751], ["C", "2i", 0.3879, 0.021, 0.7974], ["C", "2i", 0.4371, 0.9966, 0.5644], ["C", "2i", 0.4891, 0.9703, 0.3213], ["P", "2i", 0.3278, 0.6655, 0.1075], ["O", "2i", 0.1407, 0.2002, 0.0419], ["O", "2i", 0.2296, 0.8354, 0.1074], ["O", "2i", 0.2325, 0.6062, 0.9908], ["O", "2i", 0.4377, 0.3612, 0.9116]], "relaxed_in": "r²SCAN+rVV10", "starting_structure": "a measured one from the Crystallography Open Database"}, "values": {"curie_temperature_K": null}, "ground_state": {"method": "r²SCAN+rVV10", "program": "dft", "energy_above_hull_meV_per_atom": 115, "magnetic_order": "ferromagnetic", "kind_of_order_is_decided_in_this_method": false}, "notes_on_the_results": {"notes": ["The fit is too poor for any of the figures below to be given as a value. Such a misfit comes from couplings of more than two spins, from orbitals that are filled differently in different orders, or from longer couplings than could be fitted.", "They are fitted to E = −Σ J e·e over pairs of unit vectors, so a positive J favours parallel spins. There are 3 couplings, out to 10.2 Å, which take in those of longer bonds. Of the couplings, 2 are too small to tell from none, and taken as none. The fit misses the energies by 0.14 meV per spin, where those energies span 0.45 meV per spin. The spins are Mn 5.0 μB, by the orders' net moments.", "The chief couplings in meV, each with the first atom's number of such neighbours: Mn–Mn −0.10 (2 at 6.56 Å).", "All of one atom's couplings add up to: Mn −0.21 meV.", "Cooled in UppASD, the model ends in a spiral or canted state, 0.21 meV per spin below this order. In that state the Mn–Mn pairs at 6.56 Å that are parallel in this order have a mean cosine of −1.00. The gain is under twice what the fit misses its own energies by, so it doesn't show which state is really lower.", "In a classical Monte Carlo (UppASD) it is disordered even at a twenty-fifth of the 0.80 K of mean field, so no ordering temperature or magnons are given. Its couplings of over a twentieth of the strongest join the spins only into chains. The Curie–Weiss temperature is −0.80 K.", "The remaining notes are on the crystal's structure and ground state.", "Its volume ends 7% smaller than in the measured structure from which it began. The calculation leaves out thermal and zero-point expansion.", "The magnetic order is undecided, since the lowest states are too close to rank with confidence."]}, "run_times": {"this_property": ["r²SCAN+rVV10 single point, 12 runs (126 atoms, spin-polarised): from 32 s (20 k-points) to 59 s (3×3×3 k-mesh) on 16 vCPUs (AMD EPYC), summing to 8.2 min.", "UppASD, classical Heisenberg Monte Carlo temperature scan with the model's ground state (1 spin and 1 coupling per cell, supercells of some thousands of spins): 13 s on 16 vCPUs (AMD EPYC).", "Together these used 2.2 vCPU-hours."]}}